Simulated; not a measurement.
{"formula": "NiSb2O6", "space_group": "P4_2/mnm", "property": "electronic permittivity and Born charges", "method": {"name": "HSE06 perturbation theory, with the ions held, on the structure from r²SCAN+U (U = 2.4 eV on Ni), in its magnetic order and averaged over that order's domains", "program": "dft", "known_error": "In our tests of HSE06 on 15 magnetic insulators, beside four in which it gave no value or didn't finish, the electronic permittivity was typically 6% from the measured one, and no crystal's mean error was much over 10%, except in two compounds of Eu, whose values were 20 and 51% too high."}, "notes": ["The indices and the reflectance, at normal incidence, hold well below the gap and above the vibrations, and the polarisability is by Clausius and Mossotti's relation. A single permittivity is a mean over directions, and the single index and the reflectance follow from the mean electronic permittivity. The principal indices are listed lowest first, and the birefringence is their spread.", "Tensors have x along a and y in the plane of a and b, and a Born tensor is that of the atom at its site's listed position, with a row for each direction of the field. An element's sites are numbered in the structure's order.", "The structure's stability wasn't tested in HSE06.", "The values leave out spin–orbit coupling.", "The remaining notes are on the crystal's structure and ground state.", "In our tests on oxides of divalent Mn or Ni, the gap in r²SCAN with a U was mostly too narrow, by up to 1.8 eV.", "r²SCAN+U can choose the wrong magnetic order, or give one to a crystal that really has none."], "caution": "Some of these results are doubtful; see the notes after them.", "values": {"electronic_permittivity": 4.09, "refractive_index": 2.02, "principal_refractive_indices": [1.988, 1.988, 2.088], "birefringence": 0.1, "reflectance_below_the_gap": 0.114, "electronic_polarisability_Å3_per_formula_unit": 12.2, "electronic_permittivity_tensor": [[3.95, 0, 0], [0, 3.95, 0], [0, 0, 4.36]], "born_charges_e": [{"site": "Ni", "mean": 2.14, "tensor": [[2.04, 0.33, 0], [0.33, 2.04, 0], [0, 0, 2.32]]}, {"site": "Sb", "mean": 5.02, "tensor": [[4.91, 0.56, 0], [0.56, 4.91, 0], [0, 0, 5.24]]}, {"site": "O1", "mean": -1.95, "tensor": [[-1.71, -0.47, 0], [-0.47, -1.71, 0], [0, 0, -2.44]]}, {"site": "O2", "mean": -2.07, "tensor": [[-2.11, -0.82, 0.25], [-0.82, -2.11, 0.25], [0.16, 0.16, -1.98]]}]}, "structure": {"cell": {"a": 4.661, "c": 9.256}, "sites": [["Ni", "2a", 0, 0, 0], ["Sb", "4e", 0, 0, 0.3323], ["O", "4f", 0.3097, 0.3097, 0], ["O", "8j", 0.302, 0.302, 0.3284]], "relaxed_in": "r²SCAN+U (U = 2.4 eV on Ni)", "starting_structure": "a calculated one from the Materials Project"}, "ground_state": {"method": "r²SCAN+U", "program": "dft", "energy_above_hull_meV_per_atom": 0, "magnetic_order": "antiferromagnetic"}, "notes_on_the_results": {"notes": ["The field's k-mesh was a little too coarse. So HSE06's response is corrected by half of the change that PBEsol+U shows from that mesh to a converged one, since HSE06's electronic permittivity changed by about that share in our tests. Uncorrected, the mean electronic permittivity is 4.05."]}, "run_times": {"this_property": ["HSE06 single point (36 atoms, 12 k-points, spin-polarised): 61 s on 16 vCPUs (AMD EPYC).", "HSE06 DFPT permittivity and Born charges with their ground state (36 atoms, 12 k-points, spin-polarised): 34 min on 32 vCPUs (AMD EPYC).", "PBEsol+U single point (36 atoms, 24 k-points, spin-polarised): 25 s on 4 vCPUs (AMD EPYC).", "PBEsol+U single point (36 atoms, 90 k-points, spin-polarised): 26 s on 16 vCPUs (AMD EPYC).", "PBEsol+U single point with band energies, 2 runs (36 atoms, 90 k-points, spin-polarised): 31 s (bands at 4 k-points) and 54 s (bands at 52 k-points) on 16 vCPUs (AMD EPYC).", "PBEsol+U DFPT permittivity and Born charges with their ground state (36 atoms, 12 k-points, spin-polarised): 3.2 min on 16 vCPUs (AMD EPYC).", "PBEsol+U DFPT permittivity and Born charges with their ground state (36 atoms, 72 k-points, 288-point k-mesh for the field's response in a reduced basis, spin-polarised): 9.6 min on 32 vCPUs (AMD EPYC).", "Together these used 25 vCPU-hours."]}}